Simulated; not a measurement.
{"formula": "Sr3CaO4", "space_group": "Cmmm", "property": "Seebeck coefficient against doping and temperature", "of": {"carriers": "holes"}, "method": {"name": "Boltzmann equation at a constant relaxation time, on r²SCAN's bands with spin–orbit coupling", "program": "The DFT code and BoltzTraP2 26.3.1"}, "notes": ["BoltzTraP2 interpolated the bands from 329 k-points that symmetry leaves distinct, and misses further points near the edges by about 2 meV.", "Each mass is that of one parabolic band with as many holes and the same conductivity or Seebeck coefficient.", "The values without an axis are for grains of all orientations side by side.", "While one sign of carrier conducts, the coefficient depends on how the relaxation time changes with energy, and not on its length. The second set of values has scattering in proportion to the density of states, which in doped crystals missed measurements by more, nearly always falling short, and sometimes had the wrong sign.", "Doping only moves the Fermi level in the static crystal's bands, which is crude at 10²¹ per cm³. Phonon drag and polarons are left out, and whether the crystal can be so doped or so heated isn't calculated.", "The remaining notes are on the crystal's structure and ground state.", "The gap in r²SCAN is typically 20 to 30% too narrow, by our tests."], "caution": "Some of these results are doubtful; see the notes after them.", "values": {"net_doping_per_cm3": [1e+18, 1e+19, 1e+20, 1e+21], "seebeck_coefficient_microvolt_per_K": {"300 K": [687, 490, 304, 159], "600 K": [828, 629, 433, 246], "900 K": [881, 683, 485, 290]}, "seebeck_coefficient_with_scattering_by_density_of_states_microvolt_per_K": {"300 K": [549, 353, 175, 68], "600 K": [704, 506, 312, 149], "900 K": [788, 590, 393, 210]}, "seebeck_coefficient_by_axis_microvolt_per_K": {"a": {"300 K": [674, 477, 291, 151], "600 K": [820, 622, 425, 241], "900 K": [879, 680, 482, 288]}, "b": {"300 K": [736, 538, 346, 179], "600 K": [850, 651, 454, 260], "900 K": [890, 692, 494, 296]}, "c": {"300 K": [674, 477, 292, 152], "600 K": [818, 620, 423, 239], "900 K": [876, 678, 480, 286]}}, "conductivity_over_relaxation_time_1e18_per_ohm_m_s": {"300 K": [0.017, 0.17, 1.7, 17], "600 K": [0.016, 0.16, 1.6, 16], "900 K": [0.014, 0.14, 1.4, 14]}, "conductivity_over_relaxation_time_by_axis_1e18_per_ohm_m_s": {"a": {"300 K": [0.021, 0.2, 2.0, 18], "600 K": [0.017, 0.17, 1.7, 16], "900 K": [0.015, 0.15, 1.5, 14]}, "b": {"300 K": [0.011, 0.11, 1.2, 14], "600 K": [0.014, 0.14, 1.4, 14], "900 K": [0.013, 0.13, 1.3, 13]}, "c": {"300 K": [0.021, 0.21, 2.0, 18], "600 K": [0.017, 0.17, 1.7, 16], "900 K": [0.015, 0.15, 1.5, 14]}}, "fermi_level_below_the_valence_band_top_eV": {"300 K": [-0.12, -0.06, 0.0, 0.09], "600 K": [-0.33, -0.21, -0.09, 0.04], "900 K": [-0.57, -0.39, -0.21, -0.03]}, "conductivity_mass_in_electron_masses": {"300 K": [1.6, 1.6, 1.6, 1.7], "600 K": [1.8, 1.8, 1.8, 1.8], "900 K": [2.0, 2.0, 2.0, 2.0]}, "seebeck_mass_in_electron_masses": {"300 K": [4.5, 4.5, 4.9, 6.7], "600 K": [6.6, 6.7, 6.7, 7.1], "900 K": [6.7, 6.7, 6.7, 6.8]}, "highest_power_factor_over_relaxation_time_1e10_W_per_m_K2_s": {"300 K": 42, "600 K": 94, "900 K": 120}, "doping_at_that_power_factor_per_cm3": {"300 K": 1e+21, "600 K": 1e+21, "900 K": 1e+21}, "seebeck_coefficient_at_that_power_factor_microvolt_per_K": {"300 K": 159, "600 K": 246, "900 K": 290}, "gap_of_these_bands_eV": 3.76}, "structure": {"cell": {"a": 7.181, "b": 10.146, "c": 3.587}, "sites": [["Sr", "2a", 0, 0, 0], ["Sr", "4f", 0.25, 0.25, 0.5], ["Ca", "2b", 0.5, 0, 0], ["O", "4h", 0.2589, 0, 0.5], ["O", "4i", 0, 0.2551, 0]], "relaxed_in": "r²SCAN", "starting_structure": "a calculated one from the Alexandria database"}, "ground_state": {"method": "r²SCAN", "program": "dft", "energy_above_hull_meV_per_atom": 27, "magnetic_order": "none"}, "notes_on_the_results": {"notes": ["The bands have a gap of 3.76 eV, against a gap of 3.78 eV without spin–orbit coupling.", "Within 0.3 eV of their top, the valence bands have maxima at Γ (one valley), at Γ (one valley, 0.02 eV lower), at the zone-boundary point k = (0, 1, 0.5) (one valley, 0.06 eV lower), at Γ (one valley, 0.08 eV lower) and further off at other points. Here k is in the reciprocal axes of the conventional cell. Valleys with a barrier of under 15 meV between them count as one.", "The highest power factor is sought among the dopings of 10¹⁷ to 10²¹ per cm³ that give the coefficient the carriers' own sign, and leave the Fermi level within 0.5 eV of the gap. At 300, 600 and 900 K it is still rising at one of those limits.", "The remaining notes are on the crystal's structure and ground state.", "Learned potentials relaxed some other structures of this formula and put them higher, and DFT didn't calculate them, so one may still be lower."], "on_the_method": {"known_error": "In our only tests with gaps over 1 eV in r²SCAN, on three oxides and TiCoSb, whose gaps reach 2.2 eV, it fell short of all 14 measured coefficients, typically by a third."}}, "run_times": {"this_property": ["r²SCAN+SOC single point with band energies, 3 runs (8 atoms, 80 k-points): from 11 s (bands at 74 k-points) to 22 s (bands at 218 k-points) on 16 vCPUs (AMD EPYC), summing to 46 s.", "BoltzTraP2, band interpolation and Boltzmann transport (8 atoms, 12 bands, 329 irreducible k-points): 9 s on 4 vCPUs (Intel Xeon).", "BoltzTraP2, band interpolation and search for valleys (8 atoms, 12 bands, 329 irreducible k-points): 3 s on 4 vCPUs (Intel Xeon).", "Together these used 13 vCPU-minutes."]}}